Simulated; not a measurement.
{"formula": "UMo5O16", "space_group": "P2", "property": "Bader charges", "method": {"name": "r²SCAN+U (U = 1 eV on uranium and 2.7 eV on Mo), with Bader's analysis of the density", "program": "our DFT code", "known_error": "In our tests on over 100 crystals, our DFT code's and VASP's mean charges of an element differed by 0.01 e in the median, and by about 0.3 e at most, in perchlorates, where our DFT code's match a calculation with all the electrons."}, "notes": ["Sites are numbered by element in the order of the structure's list, and are given only where an element's atoms differ by 0.05 e or more.", "A Bader charge is not an oxidation state: in a salt it's usually smaller, and in an alloy it also counts how the atoms share the space.", "Our own script averages the atoms' charges, and gives any maximum of the density on a bond between two like atoms of a non-metal or metalloid to those atoms.", "The values leave out spin–orbit coupling.", "The remaining notes are on the crystal's structure and ground state.", "The ground state's moments on uranium are the spins alone, without the orbital moments that spin–orbit coupling brings. The real moments on uranium, and their order, may be quite different, or they may vanish.", "The gap in r²SCAN+U may be too narrow, but a U on Mo or W can also open a gap in a crystal that is really a metal.", "r²SCAN+U can choose the wrong magnetic order, or give one to a crystal that really has none."], "values": {"mean_charges_e": {"U": 2.94, "Mo": 2.76, "O": -1.05}, "charges_of_unlike_sites_e": {"Mo1": 2.64, "Mo2": 2.88, "Mo3": 2.7, "O1": -1.08, "O2": -0.92, "O3": -1.16, "O4": -1.03, "O5": -0.91, "O6": -0.91, "O7": -1.16, "O8": -1.15, "O9": -1.04}, "mean_basin_volumes_Å3": {"U": 15.3, "Mo": 9.7, "O": 14.2}}, "structure": {"cell": {"a": 7.201, "b": 4.122, "c": 9.889, "beta": 91.48}, "sites": [["U", "1a", 0, 0.002, 0], ["Mo", "1c", 0.5, 0.1079, 0], ["Mo", "2e", 0.2541, 0.1007, 0.3224], ["Mo", "2e", 0.2431, 0.9016, 0.6857], ["O", "1a", 0, 0.5019, 0], ["O", "1c", 0.5, 0.52, 0], ["O", "2e", 0.0062, 1.0015, 0.2472], ["O", "2e", 0.1905, 1.0106, 0.4948], ["O", "2e", 0.2525, 0.5141, 0.3173], ["O", "2e", 0.2407, 0.4908, 0.6813], ["O", "2e", 0.2876, 0.0204, 0.1213], ["O", "2e", 0.2873, -0.0001, 0.8774], ["O", "2e", 0.501, 0.0124, 0.3463]], "relaxed_in": "r²SCAN+U (U = 1 eV on uranium and 2.7 eV on Mo)", "starting_structure": "a measured one from the Crystallography Open Database"}, "ground_state": {"method": "r²SCAN+U", "program": "our DFT code", "energy_above_hull_meV_per_atom": 0, "magnetic_order": "antiferromagnetic"}, "run_times": {"this_property": ["Our DFT code, r²SCAN+U single point with Bader charges (44 atoms, 75 k-points, spin-polarised): 2.4 min on 16 vCPUs (AMD EPYC)."]}}